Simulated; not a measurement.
{"formula": "La7Zn3", "space_group": "C2/m", "property": "Bader charges", "method": {"name": "r²SCAN, with Bader's analysis of the density", "program": "our DFT code", "known_error": "In our tests on over 100 crystals, our DFT code's and VASP's mean charges of an element differed by 0.01 e in the median, and by about 0.3 e at most, in perchlorates, where our DFT code's match a calculation with all the electrons."}, "notes": ["Sites are numbered by element in the order of the structure's list, and are given only where an element's atoms differ by 0.05 e or more.", "A Bader charge is not an oxidation state: in a salt it's usually smaller, and in an alloy it also counts how the atoms share the space.", "Our own script averages the atoms' charges, and gives any maximum of the density on a bond between two like atoms of a non-metal or metalloid to those atoms.", "Electrons between the atoms, as in an electride, count as an atom's unless the density has a maximum there."], "values": {"mean_charges_e": {"La": 0.66, "Zn": -1.53}, "charges_of_unlike_sites_e": {"La1": 0.72, "La2": 0.81, "La3": 0.6, "La4": 0.53}, "mean_basin_volumes_Å3": {"La": 30.1, "Zn": 31.1}}, "structure": {"cell": {"a": 17.248, "b": 5.3, "c": 6.916, "beta": 106.06}, "sites": [["La", "2a", 0, 0, 0], ["La", "4i", 0.1933, 0, 0.6407], ["La", "4i", 0.3536, 0, 0.066], ["La", "4i", 0.4226, 0, 0.634], ["Zn", "2c", 0, 0, 0.5], ["Zn", "4i", 0.1911, 0, 0.1921]], "relaxed_in": "r²SCAN", "starting_structure": "a calculated one from the Alexandria database"}, "ground_state": {"method": "r²SCAN", "program": "our DFT code", "energy_above_hull_meV_per_atom": 29, "magnetic_order": "none"}, "run_times": {"this_property": ["Our DFT code, r²SCAN single point with Bader charges (10 atoms, 315 k-points): 18 s on 16 vCPUs (AMD EPYC)."]}}